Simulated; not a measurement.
{"formula": "V5Ga4", "space_group": "P6_3/mcm", "property": "altermagnetism and spin splitting", "method": {"name": "r²SCAN", "program": "dft", "known_error": "Its classing of a given order agreed with a second analysis for all 137 antiferromagnets in our tests, and r²SCAN overstated the largest splitting by 40% in the one metal that we set against photoemission (Yang et al., arXiv:2405.12575)."}, "notes": ["In the calculated order, spins are opposed in all of the V1–V1 pairs at 2.58 Å and in half of the V1–V2 pairs at 3.03 Å. An element's sites are numbered as they come in the structure. The real crystal's pattern can be another.", "The remaining notes are on the crystal's structure and ground state.", "r²SCAN can give a metal moments that are too large, or that the real one lacks, and can choose the wrong order."], "caution": "The crystal's structure or ground state is in some doubt; see the notes after the results.", "structure": {"cell": {"a": 7.592, "c": 5.16}, "sites": [["V", "4d", "1/3", "2/3", 0], ["V", "6g", 0.2838, 0, 0.25], ["Ga", "2b", 0, 0, 0], ["Ga", "6g", 0.6153, 0, 0.25]], "relaxed_in": "r²SCAN", "starting_structure": "a guess, made by putting other elements into another crystal's structure, and relaxing or resizing it with learned potentials"}, "values": {"is_altermagnet": true, "largest_spin_moment_within_a_sphere_μB": 1.36, "wave_type": "g", "mean_splitting_in_the_top_1_eV_of_filled_states_eV": 0.037, "mean_splitting_in_the_bottom_1_eV_of_empty_states_eV": 0.029, "largest_spin_polarisation_of_a_current_percent": 0, "is_clearly_below_other_sorts_of_order": false, "best_other_order_less_best_altermagnet_meV_per_magnetic_atom": -6.1}, "ground_state": {"method": "r²SCAN", "program": "dft", "energy_above_hull_meV_per_atom": 43, "magnetic_order": "antiferromagnetic"}, "notes_on_the_results": {"notes": ["It is an altermagnet, of g-wave type. No translation or inversion takes one spin's atoms to the other's, but a sixfold screw rotation does. So the two spins' bands are split, with a sign that changes across four surfaces through Γ. Of the orders that were searched, the best that isn't an altermagnet lies 12 meV per V higher. That compares the best order of each sort on the structure and k-points of the search's rougher runs, and so leaves out what each gains by relaxing. An order that alternates from cell to cell is no altermagnet. For each of the 3 distinct ways to double the cell, the one that is most like this order was also run, with no atom moved from this order's own relaxed structure. The lowest of those, which alternates across the (100) planes, lies 6.1 meV per V lower. The energy that is given for the best other order counts the lowest of the doubled cells too.", "The splittings leave out spin–orbit coupling, and are between each band and the same band of the other spin at its k-point. A mean splitting is over a mesh of 251 k-points that is skewed to keep off the planes where symmetry allows no splitting. The largest splitting found in the top 1 eV of the filled states is 0.28 eV, between −0.80 and −0.52 eV from the Fermi level, at a point near k = (0.32, 0.3, 0.28). Bands are paired in order of energy, which understates a splitting where they cross. By its symmetry, a current is unpolarised in every direction. Here k is in the reciprocal axes of the conventional cell.", "The remaining notes are on the crystal's structure and ground state.", "In its magnetic order, a distortion shifts atoms by up to 0.05 Å, which is averaged out in the structure that is given."]}, "run_times": {"this_property": ["r²SCAN single point with band energies (18 atoms, 490 k-points, bands at 125 k-points, spin-polarised): 2.1 min on 16 vCPUs (Intel Xeon).", "r²SCAN single point, 4 runs (spin-polarised): from 28 s (18 atoms, 288 k-points) to 4.5 min (36 atoms, 144 k-points) on 16 vCPUs, summing to 12 min.", "Together these used 3.7 vCPU-hours."]}}